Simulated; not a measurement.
{"formula": "TaFe3", "space_group": "R3m", "property": "magnetocrystalline anisotropy and orbital moments", "method": {"name": "r²SCAN with spin–orbit coupling, in the projected form, by second variation, summed by tetrahedra, without the spins' canting", "program": "dft", "known_error": "On 20 ferromagnetic metals in our tests, given their measured structures and orders, it had the measured easy direction for 16 and the anisotropy constant within a factor of two for 10, but another order can reverse its sign. r²SCAN has no unique form for spins that can tilt. On 60 random magnets with small cells, in the DFT code but with smearing, older PAW data and coarser k-meshes, the spin–orbit part in its multicollinear form, which we trust less, differed from the projected form's by a median of 21%, and had the other sign for 6."}, "notes": ["With so heavy an element, second variation can be a third off a self-consistent result.", "The anisotropy is for 0 K, and includes the dipolar energy. We haven't tested the orbital moments against measurements.", "An element's sites are numbered as they come in the structure.", "The remaining notes are on the crystal's structure and ground state.", "r²SCAN puts the magnetic metals Cr, Fe and Co too low in energy beside many of their compounds, so one that has been made can seem unstable, most of all where that element is among its competing phases.", "r²SCAN can give a metal moments that are too large, or that the real one lacks, and can choose the wrong order."], "values": {"anisotropy_constant_MJ_per_m3": -0.73, "anisotropy_energy_meV_per_magnetic_atom": -0.08, "easy_plane_at_right_angles_to": "c", "direction_is_clear_of_the_k_point_error": true, "field_that_turns_it_out_of_the_plane_T": 1.3, "spin_magnetisation_T": 1.46, "orbital_moments_μB": {"spins along c": {"Ta1": -0.024, "Ta2": -0.004, "Ta3": -0.001, "Fe1": 0.069, "Fe2": 0.068, "Fe3": 0.084, "Fe4": 0.053, "Fe5": 0.044}, "spins along a": {"Ta1": -0.025, "Ta2": -0.003, "Ta3": -0.007, "Fe1": 0.045, "Fe2": 0.069, "Fe3": 0.046, "Fe4": 0.064, "Fe5": 0.058}}}, "structure": {"cell": {"a": 4.806, "c": 23.603}, "sites": [["Ta", "3a", 0, 0, 0], ["Ta", "3a", 0, 0, 0.1262], ["Ta", "3a", 0, 0, 0.5061], ["Fe", "3a", 0, 0, 0.3149], ["Fe", "3a", 0, 0, 0.6279], ["Fe", "3a", 0, 0, 0.815], ["Fe", "9b", 0.1667, 0.8333, 0.3978], ["Fe", "9b", 0.167, 0.833, 0.899]], "relaxed_in": "r²SCAN", "starting_structure": "a guess, made by putting other elements into another crystal's structure, and relaxing or resizing it with learned potentials"}, "ground_state": {"method": "r²SCAN", "program": "dft", "energy_above_hull_meV_per_atom": 1, "magnetic_order": "ferrimagnetic"}, "notes_on_the_results": {"notes": ["Spin–orbit coupling is added to the collinear state by second variation. In r²SCAN the spin moments within atomic spheres are Ta1 −0.59, Ta2 −0.36, Ta3 −0.45, Fe1 2.46, Fe2 3.15, Fe3 2.45, Fe4 2.41, Fe5 2.50 μB. The magnetic atoms are taken to be those of Fe1, Fe2, Fe3, Fe4 and Fe5.", "The spins lie in the plane at right angles to c. Along c they cost 0.080 meV per magnetic atom more, so K = −0.73 MJ/m³, to within about 0.17 from the k-points and how they are summed.", "In meV per magnetic atom, the energy along a less that along c is made of −0.113 from spin–orbit coupling in second variation with smearing, +0.036 from removing the smearing and −0.003 from the dipolar fields between the atoms (without a sample's shape). Half the change in each element's spin–orbit energy is Ta −0.158, Fe +0.013. That splits what two elements cause together equally between them, and would add up to the first part if second order were exact.", "Orbital moments are means over a site's atoms, projected on orthogonalised (Löwdin) atomic orbitals, in second variation, and positive where parallel to the atom's spin.", "As a magnet it has no easy axis, and so no magnetic hardness.", "The dipolar part is summed over the spin density of the run without spin–orbit coupling. It leaves out each atom's field on itself, taking an atom to be all the points that lie nearest to it.", "In its projected form, r²SCAN sees the spin density only along the direction that is being tested, so a tilt of the spins away from that direction has no exchange field. Symmetry lets the spins cant when they lie along some of these directions. The projected form leaves out the energy of that canting, which can exceed the whole anisotropy, and reverse its sign.", "The finest k-mesh has 6,912 points. The directions' energies are summed on it by tetrahedra, which have no smearing but converge more slowly with the k-mesh. The density, the spin and orbital moments and the elements' shares have a Gaussian smearing of 0.1 eV. The PAW data and the cutoff, of 561 eV, are the defaults of the DFT code."]}, "run_times": {"this_property": ["r²SCAN single point (12 atoms, 256 k-points, spin-polarised): 34 s on 8 vCPUs (Intel Xeon).", "NumPy and SciPy, dipolar sum over the spin density: 5 s on 8 vCPUs (Intel Xeon).", "r²SCAN single point with force-theorem magnetic anisotropy, continued from the converged state, 2 runs (12 atoms, 256 k-points, spin-polarised): 6.0 min (2,048-point k-mesh for the non-self-consistent bands) and 14 min (6,912-point k-mesh for the non-self-consistent bands) on 8 vCPUs (Intel Xeon).", "Together these used 2.8 vCPU-hours."]}}